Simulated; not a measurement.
{"material": "amorphous Ti₀.₇Ta₀.₃O₁.₅₆N₀.₃₉ on GaN", "family": "amorphous insulators on GaN and silicon carbide", "design": {"channel": "GaN", "host": "Ti", "guest": "Ta", "share": 0.3, "nitrogen": 0.2}, "what": "one cell of amorphous Ti₀.₇Ta₀.₃O₁.₅₆N₀.₃₉", "formula": "Ta11Ti26N15O57", "method": "Quenched from the melt with the learned potential PET-MAD, which also gave the vibrations, and relaxed with its cell in r²SCAN (our DFT code). The gap with vibrations is from one snapshot, so its difference from the gap at rest is noisy. A gap is at Γ. It passes over one filled level for every 20 anions, and up to as many empty ones that are spread over fewer than ten atoms. Our DFT code is version 0.2.0, and VASP is version 6.6.1, in our patched build r10. PET-MAD gives forces in two ways, as the gradient of its energy and by a quicker direct prediction, which needn't agree with it. This cell was quenched with the gradient, and the glasses in the method's own check against measurements with the direct forces. The optical permittivity is from r²SCAN in VASP.", "check_against_measurements": {"summary": "Barriers for holes were compared with 18 photoemission values from three groups, mostly of simple oxides on GaN. A change of insulator within one group's values was 0.63 eV off, against 1.03 eV for predicting no change, but among the metal oxides alone it was hardly better than predicting no change. Barriers for electrons failed the same check (1.6 eV off, no better than no change), and oxynitrides, the interface's own dipole and the other properties are unchecked.", "properties": {"barrier for holes": {"bar": "missed, with an error in a change of 0.63 eV, where 0.5 was allowed and predicting no change gives 1.03", "least_change_taken_as_resolved": "0.65 eV"}}, "failed": {"barrier for electrons": "an error in a change of 1.63 eV, against a bar of 0.50 and 1.60 for predicting no change"}}, "known_limit": "Against 12 measured cases on GaN and SiC, ten of this method's conduction edges were within about 0.8 eV, as often high as low. MgO's was about 3 eV too low, and that of an oxide of Al and Ti 1.5 eV too high. So a change in the barrier for electrons between insulators was no better than predicting none.", "caveats": ["By our own rule, a cell is partly crystallised if its cations' strongest Bragg peak is over half a perfect crystal's. Glassy ones have 0.15 to 0.4 of it, and some lie between.", "The hybrid's gaps of these glasses can miss those of real films by about 2 eV either way. Silica's is 9.9 eV against a measured 8.9 (Afanas'ev and Stesmans, 2000), and MgO's barriers on GaN are 2.3 eV for holes and 0.1 for electrons, against a measured 1.2 and 2.8 (Supardan and colleagues, 2019)."], "quench_ps": 14.4, "partly_crystallised": false, "density_g_cm3": 4.902, "optical_permittivity_zz": 5.399, "gap_ev": {"r2scan": 2.867, "hse06": 3.843, "dielectric_dependent_pbe0": 4.052, "dielectric_dependent_pbe0_with_vibrations": 3.924}, "cations": {"Ta": {"anions_around": 5.455, "median_bond_angstrom": 1.991}, "Ti": {"anions_around": 5.308, "median_bond_angstrom": 1.94}}, "largest_force_left_ev_angstrom": 0.071, "structure_from_learned_potential": {"lattice_angstrom": [[11.421, 0.0, 0.0], [0.0, 11.421, 0.0], [0.0, 0.0, 11.421]], "sites_fractional": [["O", 0.3723, 0.3992, 0.119], ["O", 0.0682, 0.1878, 0.4667], ["O", 0.5242, 0.2005, 0.2108], ["O", 0.4202, 0.7939, 0.4646], ["N", 0.5468, 0.8979, 0.6248], ["O", 0.3943, 0.4751, 0.3497], ["Ti", 0.5386, 0.1782, 0.8656], ["Ti", 0.3167, 0.8684, 0.1021], ["Ti", 0.2964, 0.1913, 0.75], ["O", 0.9681, 0.8083, 0.6932], ["Ti", 0.5583, 0.8832, 0.997], ["O", 0.7008, 0.2354, 0.3708], ["N", 0.7523, 0.823, 0.5334], ["Ti", 0.988, 0.5023, 0.4675], ["Ti", 0.6296, 0.1469, 0.0893], ["O", 0.6258, 0.6069, 0.5104], ["Ta", 0.4758, 0.4667, 0.8352], ["O", 0.2252, 0.644, 0.442], ["N", 0.4614, 0.3089, 0.7582], ["O", 0.255, 0.0109, 0.0879], ["Ta", 0.4697, 0.3654, 0.2467], ["Ta", 0.3861, 0.9373, 0.574], ["Ti", 0.7527, 0.9001, 0.3848], ["O", 0.9382, 0.9655, 0.4254], ["N", 0.8396, 0.4763, 0.5594], ["N", 0.9072, 0.382, 0.3487], ["Ti", 0.1559, 0.3075, 0.5559], ["O", 0.7529, 0.4286, 0.7667], ["O", 0.0524, 0.427, 0.613], ["N", 0.0052, 0.113, 0.2429], ["Ta", 0.9113, 0.4207, 0.7297], ["O", 0.6255, 0.375, 0.5507], ["O", 0.9509, 0.286, 0.8095], ["O", 0.1401, 0.2335, 0.7019], ["Ti", 0.5716, 0.1446, 0.3794], ["O", 0.3549, 0.078, 0.6556], ["Ta", 0.0581, 0.2717, 0.2945], ["N", 0.9502, 0.9174, 0.1156], ["O", 0.2151, 0.5448, 0.2012], ["Ta", 0.3138, 0.7405, 0.8374], ["N", 0.6203, 0.8004, 0.3545], ["O", 0.0365, 0.3853, 0.1556], ["O", 0.5958, 0.7714, 0.8743], ["Ti", 0.9957, 0.9298, 0.2771], ["Ti", 0.9139, 0.8993, 0.8121], ["Ta", 0.9341, 0.0944, 0.538], ["Ta", 0.9426, 0.0817, 0.081], ["O", 0.762, 0.6369, 0.9846], ["O", 0.3345, 0.8335, 0.2695], ["O", 0.8526, 0.8276, 0.2741], ["Ti", 0.0414, 0.6364, 0.932], ["N", 0.5566, 0.5584, 0.7339], ["Ti", 0.684, 0.5104, 0.6252], ["Ti", 0.4951, 0.8942, 0.3126], ["O", 0.2383, 0.3024, 0.9575], ["O", 0.3828, 0.1446, 0.8942], ["O", 0.8626, 0.2459, 0.5673], ["O", 0.3132, 0.3003, 0.5837], ["O", 0.0664, 0.1699, 0.0054], ["O", 0.2036, 0.272, 0.212], ["O", 0.7034, 0.8419, 0.0709], ["O", 0.1438, 0.5189, 0.9821], ["Ti", 0.5917, 0.7586, 0.5098], ["Ta", 0.678, 0.9912, 0.6549], ["O", 0.7855, 0.6142, 0.1977], ["O", 0.2289, 0.9119, 0.5057], ["O", 0.1083, 0.8133, 0.3024], ["O", 0.9672, 0.5452, 0.8222], ["O", 0.5595, 0.1503, 0.5508], ["Ti", 0.7865, 0.3373, 0.4627], ["O", 0.6379, 0.0113, 0.3033], ["Ta", 0.844, 0.7653, 0.0965], ["Ti", 0.0341, 0.1404, 0.8147], ["O", 0.1982, 0.7586, 0.0919], ["O", 0.6003, 0.2651, 0.9849], ["O", 0.444, 0.0125, 0.4195], ["O", 0.5991, 0.4503, 0.2091], ["O", 0.9335, 0.0339, 0.9069], ["O", 0.3476, 0.5739, 0.8457], ["O", 0.9238, 0.7845, 0.9323], ["Ti", 0.2428, 0.5127, 0.3578], ["O", 0.7629, 0.0456, 0.5186], ["N", 0.9701, 0.0447, 0.6861], ["Ti", 0.8669, 0.7256, 0.6069], ["N", 0.188, 0.0798, 0.837], ["Ti", 0.2521, 0.7967, 0.404], ["O", 0.7633, 0.91, 0.7715], ["O", 0.5799, 0.5125, 0.9585], ["O", 0.8134, 0.4184, 0.0956], ["O", 0.973, 0.6556, 0.5136], ["O", 0.7647, 0.6551, 0.7159], ["Ti", 0.6677, 0.6398, 0.8488], ["Ti", 0.4887, 0.2857, 0.5729], ["Ti", 0.6999, 0.5175, 0.0905], ["Ti", 0.1091, 0.6761, 0.1943], ["O", 0.4641, 0.2761, 0.4021], ["Ta", 0.2017, 0.3989, 0.0826], ["N", 0.9845, 0.6383, 0.0978], ["O", 0.4871, 0.8972, 0.146], ["O", 0.3363, 0.8191, 0.6979], ["O", 0.1529, 0.7312, 0.8573], ["O", 0.6385, 0.1139, 0.7564], ["O", 0.7896, 0.138, 0.0975], ["Ti", 0.9161, 0.4975, 0.2092], ["O", 0.018, 0.5795, 0.3127], ["N", 0.3886, 0.829, 0.9549], ["Ti", 0.2304, 0.1302, 0.9805], ["N", 0.1392, 0.3961, 0.4092], ["N", 0.5777, 0.0425, 0.9767]]}, "structure_after_r2scan": {"lattice_angstrom": [[11.607, -0.049, -0.092], [-0.049, 11.137, 0.013], [-0.092, 0.013, 11.419]], "sites_fractional": [["O", 0.3705, 0.4014, 0.1273], ["O", 0.0668, 0.1881, 0.465], ["O", 0.5314, 0.2032, 0.2152], ["O", 0.4188, 0.792, 0.4625], ["N", 0.5515, 0.8947, 0.6185], ["O", 0.3995, 0.4802, 0.3562], ["Ti", 0.5338, 0.1794, 0.8731], ["Ti", 0.3148, 0.8676, 0.1013], ["Ti", 0.2995, 0.1914, 0.751], ["O", 0.9509, 0.7945, 0.6919], ["Ti", 0.5567, 0.8838, 0.0011], ["O", 0.7028, 0.241, 0.3792], ["N", 0.7544, 0.8039, 0.5208], ["Ti", 0.9944, 0.5096, 0.4638], ["Ti", 0.6376, 0.1594, 0.0921], ["O", 0.6063, 0.5941, 0.5155], ["Ta", 0.4691, 0.4661, 0.845], ["O", 0.2235, 0.6445, 0.448], ["N", 0.4537, 0.3067, 0.7644], ["O", 0.259, 0.016, 0.097], ["Ta", 0.4709, 0.3692, 0.2525], ["Ta", 0.3921, 0.937, 0.5714], ["Ti", 0.749, 0.8851, 0.3763], ["O", 0.9422, 0.9669, 0.4261], ["N", 0.8371, 0.4948, 0.5542], ["N", 0.9128, 0.3792, 0.3496], ["Ti", 0.1598, 0.3093, 0.5554], ["O", 0.7593, 0.4164, 0.7601], ["O", 0.0522, 0.4282, 0.608], ["N", 0.0082, 0.1109, 0.2392], ["Ta", 0.9139, 0.4135, 0.7225], ["O", 0.6226, 0.3645, 0.565], ["O", 0.9616, 0.2855, 0.8122], ["O", 0.1438, 0.2283, 0.6984], ["Ti", 0.5769, 0.142, 0.3786], ["O", 0.3649, 0.0837, 0.6532], ["Ta", 0.0596, 0.2716, 0.2956], ["N", 0.9492, 0.9173, 0.1129], ["O", 0.2153, 0.5488, 0.2035], ["Ta", 0.3067, 0.7452, 0.8346], ["N", 0.6136, 0.7899, 0.3495], ["O", 0.0356, 0.3855, 0.1541], ["O", 0.5899, 0.7771, 0.8738], ["Ti", 0.9932, 0.9316, 0.2769], ["Ti", 0.9074, 0.8995, 0.8025], ["Ta", 0.9361, 0.0932, 0.541], ["Ta", 0.9447, 0.0841, 0.0743], ["O", 0.7612, 0.6323, 0.983], ["O", 0.3333, 0.8219, 0.2668], ["O", 0.8535, 0.8235, 0.2701], ["Ti", 0.038, 0.6401, 0.9253], ["N", 0.5545, 0.5492, 0.7409], ["Ti", 0.6785, 0.5061, 0.6331], ["Ti", 0.4889, 0.8867, 0.3122], ["O", 0.2469, 0.307, 0.9594], ["O", 0.3835, 0.1364, 0.8981], ["O", 0.8719, 0.2555, 0.5747], ["O", 0.3144, 0.3067, 0.5843], ["O", 0.0733, 0.1706, 0.0043], ["O", 0.2014, 0.2715, 0.2114], ["O", 0.701, 0.8396, 0.0713], ["O", 0.1393, 0.5215, 0.9832], ["Ti", 0.591, 0.7509, 0.5083], ["Ta", 0.6704, 0.0061, 0.6532], ["O", 0.7866, 0.6134, 0.1968], ["O", 0.2357, 0.9208, 0.4996], ["O", 0.1096, 0.8165, 0.2996], ["O", 0.966, 0.5459, 0.8133], ["O", 0.567, 0.1389, 0.5507], ["Ti", 0.7959, 0.345, 0.4627], ["O", 0.643, 0.0082, 0.3083], ["Ta", 0.8434, 0.7655, 0.0918], ["Ti", 0.0418, 0.1375, 0.8155], ["O", 0.1917, 0.7621, 0.0851], ["O", 0.5968, 0.2766, 0.9881], ["O", 0.445, 0.0131, 0.4123], ["O", 0.5974, 0.4566, 0.2142], ["O", 0.9361, 0.0337, 0.9045], ["O", 0.3453, 0.5785, 0.8446], ["O", 0.92, 0.7837, 0.9288], ["Ti", 0.2498, 0.515, 0.36], ["O", 0.7707, 0.0444, 0.5269], ["N", 0.9769, 0.0378, 0.6874], ["Ti", 0.8612, 0.7028, 0.5986], ["N", 0.1928, 0.0776, 0.8396], ["Ti", 0.2487, 0.799, 0.4016], ["O", 0.759, 0.921, 0.7665], ["O", 0.5724, 0.5207, 0.9673], ["O", 0.8071, 0.4111, 0.1008], ["O", 0.9852, 0.6626, 0.5095], ["O", 0.7513, 0.6529, 0.7177], ["Ti", 0.6611, 0.6424, 0.8515], ["Ti", 0.4884, 0.2775, 0.5769], ["Ti", 0.6977, 0.5161, 0.0926], ["Ti", 0.1053, 0.6782, 0.1894], ["O", 0.4671, 0.2744, 0.4082], ["Ta", 0.2004, 0.401, 0.0856], ["N", 0.9799, 0.6371, 0.0933], ["O", 0.4842, 0.8936, 0.1469], ["O", 0.338, 0.8233, 0.6946], ["O", 0.1476, 0.7369, 0.8507], ["O", 0.631, 0.1232, 0.7622], ["O", 0.7953, 0.1432, 0.0938], ["Ti", 0.9154, 0.4964, 0.2036], ["O", 0.0168, 0.5829, 0.3077], ["N", 0.3842, 0.8328, 0.954], ["Ti", 0.235, 0.1327, 0.9844], ["N", 0.1435, 0.3986, 0.4074], ["N", 0.5821, 0.0479, 0.9878]]}, "run_times": ["r²SCAN and HSE06 on the channel's crystal in our DFT code (4 atoms): 11 s on 16 vCPUs (Intel Xeon).", "melt and quench of the insulator on the channel with PET-MAD, 10 runs (286 atoms): 1,251 to 1,834 s each on 16 vCPUs (AMD EPYC).", "r²SCAN relaxation of the stack in our DFT code, 10 runs (376 atoms): 429 to 1,121 s each on 16 vCPUs (AMD EPYC).", "melt, quench and vibrations of the glass with PET-MAD, on its energy's gradient, 6 runs (109 atoms): 3,675 to 4,419 s each on 4 vCPUs (AMD EPYC).", "r²SCAN relaxation of the glass in our DFT code, 6 runs (109 atoms): 153 to 516 s each on 16 vCPUs (AMD EPYC, Intel Xeon).", "levels of the glass in our DFT code, once with HSE06 and twice with dielectric-dependent PBE0, 6 runs (109 atoms): 297 to 868 s each on 16 vCPUs (AMD EPYC, Intel Xeon)."]}